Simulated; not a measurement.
{"formula": "Ce4C2Br5", "space_group": "Immm", "property": "relaxed structure and formation energy", "method": {"name": "r²SCAN+rVV10", "program": "dft", "known_error": "On compounds with a large volume per atom in our tests, it missed measured formation enthalpies by 0.06 eV per atom and volumes by 1.7% on average."}, "notes": ["A learned potential took the relaxation's first steps, and DFT finished it. No distortion of lower symmetry was looked for, except any that an order of spins or orbitals brings, so the crystal may be unstable against one.", "The hull is built from a list of measured and predicted phases of these elements, in the same method. Most of those were relaxed by a learned potential and then loosely by DFT, which in a few left the potential's cell as it was.", "The states at the Fermi level are averaged over about 0.1 eV.", "A label such as Ce1 counts that element's sites, in the structure's order.", "r²SCAN leaves the 4f electron of trivalent Ce at the Fermi level, which can make an insulator a metal. A partly filled 4f shell has several states in r²SCAN, and a calculation can end in one that is up to 0.1 eV per atom above the lowest.", "Without a U, r²SCAN+rVV10 can turn an insulating oxide or halide with moments into a metal.", "r²SCAN+rVV10 can give a metal moments that are too large, or that the real one lacks, and can choose the wrong order.", "The moment on Ce is the spin alone, without the orbital moment, which opposes the spin and is usually larger."], "caution": "Some of these results are doubtful; see the notes after them.", "values": {"formation_energy_eV_per_atom": -1.605, "energy_above_hull_meV_per_atom": 0, "cohesive_energy_eV_per_atom": 5.26, "band_gap_eV": 0.0, "states_at_fermi_level_per_eV_per_atom": 0.19, "unenhanced_sommerfeld_coefficient_mJ_per_K2_per_mol_of_atoms": 0.45, "density_g_per_cm3": 5.67, "volume_Å3_per_atom": 26.19, "magnetic_order": "ferromagnetic", "kind_of_order_is_decided_in_this_method": false, "net_moment_μB_per_formula_unit": 4.54, "dimensions_of_bonding": 3, "is_polar": false, "nearest_neighbours_Å": {"C–C": 1.42, "Ce–C": 2.29, "Ce–Br": 3.03}, "neighbours": {"Ce1": "4 C at 2.67 Å, 4 Br (2 at 3.04 and 2 at 3.13 Å) and 1 Ce at 3.32 Å", "Ce2": "1 C at 2.29 Å, 6 Br (4 at 3.03 and 2 at 3.49 Å) and 6 Ce (2 at 3.93 and 4 at 3.95 Å)", "C": "1 C at 1.42 Å and 5 Ce (1 at 2.29 and 4 at 2.67 Å)", "Br1": "4 Ce at 3.13 Å", "Br2": "4 Ce (2 at 3.03, 1 at 3.04 and 1 at 3.49 Å)"}, "lowest_mixture_of_other_formulas": [{"formula": "Ce10C4Br15", "space_group": "P-1", "share_of_atoms": 0.791, "formation_energy_eV_per_atom": -1.728, "structure_is_by_analogy": true}, {"formula": "Ce2C2Br", "space_group": "C2/c", "share_of_atoms": 0.136, "formation_energy_eV_per_atom": -1.004, "structure_is_by_analogy": true}, {"formula": "Ce2CBr", "space_group": "P6_3/mmc", "share_of_atoms": 0.073, "formation_energy_eV_per_atom": -1.064, "structure_is_by_analogy": true}], "energy_above_that_mixture_meV_per_atom": -24}, "structure": {"cell": {"a": 3.927, "b": 8.184, "c": 17.933}, "sites": [["Ce", "4g", 0, 0.2972, 0], ["Ce", "4i", 0, 0, 0.3327], ["C", "4i", 0, 0, 0.4603], ["Br", "2b", 0, 0.5, 0.5], ["Br", "8l", 0, 0.2181, 0.1656]], "relaxed_in": "r²SCAN+rVV10", "before_relaxation": {"source": "a calculated one from the Materials Project", "space_group": "Immm", "cell": {"a": 3.924, "b": 8.22, "c": 18.159}, "sites": [["Ce", "4g", 0, 0.3007, 0], ["Ce", "4i", 0, 0, 0.3362], ["C", "4i", 0, 0, 0.461], ["Br", "2b", 0, 0.5, 0.5], ["Br", "8l", 0, 0.2223, 0.1645]]}}, "notes_on_the_results": {"notes": ["One compound that might be among its lowest competing phases, Ce₁₂C₆Br₁₇ (structure by analogy, space group C2/c, with 70 atoms in its primitive cell), went uncalculated, so the energy above the hull may be too low.", "The strongest bonds, judged by their lengths, form a three-dimensional network, which would be layers without the Ce–Br bonds of 3.49 Å or more.", "The formation energy is relative to fcc Ce, graphite and solid Br₂.", "By an estimate, a mixture with Ce₇C₃Br₁₀ (structure by analogy, space group P-1) and Ce₃C₂Br₃ (from the Materials Project, space group C222_1), which are not calculated here, lies about 9 meV per atom below the lowest calculated mixture of competing phases. The estimate rests on stored DFT results in the DFT code's r²SCAN+rVV10.", "Another structure of this formula, one built by analogy with a form of Pr₄C₂Br₅, in space group C2/m, lies 12 meV per atom above the crystal.", "The relaxed crystal is itself among the listed phases, one from the Materials Project, and the Materials Project or the COD lists a sample in its space group.", "The magnetic order is undecided, since the lowest states are too close to rank with confidence.", "Its electrons could fill whole bands, but these overlap the next by at least 0.82 eV."]}, "run_times": {"relaxation_and_ground_state": ["r²SCAN+rVV10 single point, 6 runs (11 atoms): from 82 s (96 k-points, light settings) to 4.0 min (96 k-points, spin-polarised, light settings) on 4 vCPUs (AMD EPYC), summing to 15 min.", "r²SCAN+rVV10 single point, 23 runs (spin-polarised): from 38 s (11 atoms, 120 k-points, light settings) to 77 min (22 atoms, 180 k-points) on 16 vCPUs (AMD EPYC), summing to 3.2 h.", "r²SCAN+rVV10 single point, 2 runs (22 atoms, 180 k-points, spin-polarised): 69 min to 1.7 h each on 32 vCPUs (Intel Xeon).", "r²SCAN+rVV10 relaxation (11 atoms, 160 k-points, spin-polarised, 8 steps): 3.9 min on 16 vCPUs (AMD EPYC).", "r²SCAN+rVV10 relaxation, 5 runs (22 atoms, spin-polarised): from 41 min (80 k-points, 6 steps) to 2.3 h (180 k-points, 5 steps) on 32 vCPUs, summing to 6.8 h.", "r²SCAN+rVV10 relaxation, with its SCF unconverged, 5 runs (22 atoms, spin-polarised): from 5.0 min (80 k-points) to 26 min (180 k-points) on 16 vCPUs (AMD EPYC), summing to 78 min.", "r²SCAN+rVV10 single point, with its SCF unconverged, 2 runs (22 atoms, 180 k-points, spin-polarised): 28 to 32 min each on 16 vCPUs (AMD EPYC).", "r²SCAN+rVV10 single point with band energies (11 atoms, 330 k-points, bands at 454 k-points, spin-polarised): 26 min on 16 vCPUs (AMD EPYC).", "Together these used 406 vCPU-hours."]}}